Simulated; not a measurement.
{"formula": "Cs3Y2BiSe6", "space_group": "C2/m", "property": "band gap", "method": {"name": "HSE06, without phonons or spin–orbit coupling, but for the values that name the coupling", "program": "dft", "known_error": "In our tests on 56 compounds of Tl, Pb or Bi, HSE06 without spin–orbit coupling missed the measured gap by 0.5 eV on average, and was usually too wide."}, "notes": ["HSE06's band edges were sought on its k-mesh, at points where the ground state's bands lie at or near their edges, and where its own levels pointed to a narrower gap. So a place that symmetry doesn't fix is usually taken from those bands, and is only rough.", "The change that spin–orbit coupling makes to the gap is from HSE06 made self-consistent with it.", "In our tests on 16 gaps under 4 eV, HSE06 with the coupling was 0.2 eV narrower than measured on average, and it can be 1 eV narrower in an ionic crystal.", "Coordinates of k are in the reciprocal axes of the conventional cell."], "structure": {"cell": {"a": 7.367, "b": 12.755, "c": 8.659, "beta": 106.45}, "sites": [["Cs", "2a", 0, 0, 0], ["Cs", "4g", 0, 0.3359, 0], ["Y", "4h", 0, 0.1669, 0.5], ["Bi", "2d", 0, 0.5, 0.5], ["Se", "4i", 0.222, 0, 0.6882], ["Se", "8j", 0.2334, 0.3297, 0.6892]], "relaxed_in": "r²SCAN+rVV10", "starting_structure": "a calculated one from the Alexandria database"}, "values": {"band_gap_eV": 2.99, "gap_type": "indirect", "valence_top_at": "near k = (0.17, 0.28, −0.27)", "conduction_bottom_at": "zone-boundary point k = (0, 1, 0)", "least_direct_gap_eV": 3.36, "least_direct_gap_at": "near k = (0.4, 0.38, −0.46)", "band_gap_with_spin_orbit_eV": 2.61, "gap_type_with_spin_orbit": "direct, or nearly so", "least_direct_gap_with_spin_orbit_eV": 2.61}, "ground_state": {"method": "r²SCAN+rVV10", "program": "dft", "energy_above_hull_meV_per_atom": 0, "band_gap_eV": 2.54, "band_gap_with_spin_orbit_eV": 2.27, "magnetic_order": "none"}, "run_times": {"this_property": ["HSE06 single point with band energies, 2 runs (12 atoms): 14 s (12 k-points, bands at 4 k-points) and 21 s (3×3×3 k-mesh, bands at 7 k-points) on 16 vCPUs (AMD EPYC).", "HSE06+SOC single point with band energies (12 atoms, 12 k-points, bands at 4 k-points): 1.9 min on 32 vCPUs (Intel Xeon).", "Together these used 70 vCPU-minutes."]}}